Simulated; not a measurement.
{"formula": "Nb3Cl7", "space_group": "Cmce", "property": "relaxed structure and formation energy", "method": {"name": "r²SCAN", "program": "dft", "known_error": "On oxides and halides in our tests, it missed measured formation enthalpies by 0.07 eV per atom and volumes by 1% on average. Its competing phases and elements may have used any of our builds. Put on one zero, their energies agreed within 0.13 meV per atom in nine of ten, but about one magnetic run in fifty ended in another state."}, "notes": ["A learned potential took the relaxation's first steps, and DFT finished it. No distortion of lower symmetry was looked for, except any that an order of spins or orbitals brings, so the crystal may be unstable against one.", "The hull is built from a list of measured and predicted phases of these elements, in the same method. Most of those were relaxed by a learned potential and then loosely by DFT, which in a few left the potential's cell as it was.", "In our tests the cohesive energies of 22 transition metals missed by 0.4 eV per atom on average, and a compound carries its elements' errors in proportion.", "A label such as Nb1 counts that element's sites, in the structure's order.", "The formation energy is relative to bcc Nb and Cl₂ molecules.", "Our list of phases has no other structure of this formula, so none was compared."], "values": {"formation_energy_eV_per_atom": -1.545, "energy_above_hull_meV_per_atom": 0, "cohesive_energy_eV_per_atom": 4.38, "band_gap_eV": 1.06, "gap_is_direct": false, "least_direct_gap_eV": 1.07, "density_g_per_cm3": 3.68, "volume_Å3_per_atom": 23.75, "magnetic_order": "none", "dimensions_of_bonding": 3, "is_polar": false, "nearest_neighbours_Å": {"Nb–Cl": 2.44}, "neighbours": {"Nb1": "5 Cl (4 at 2.44 and 1 at 3.13 Å) and 4 Nb at 2.89 Å", "Nb2": "5 Cl at 2.44 to 2.66 Å and 4 Nb (2 at 2.89, 1 at 2.94 and 1 at 2.96 Å)", "Cl1, Cl4 and Cl5": "2 Nb at 2.44 to 2.47 Å (72 to 74° apart)", "Cl2": "2 Nb at 2.66 Å (135° apart)", "Cl3": "3 Nb (2 at 2.51 and 1 at 3.13 Å, the nearest two 72° apart)"}, "lowest_mixture_of_other_formulas": [{"formula": "Nb3Cl8", "space_group": "P-3m1", "share_of_atoms": 0.963, "formation_energy_eV_per_atom": -1.587, "structure_is_from": "the Materials Project"}, {"formula": "Nb", "share_of_atoms": 0.037}], "energy_above_that_mixture_meV_per_atom": -17}, "measured": ["Measured at an unlisted temperature: a = 13.494 Å, b = 12.252 Å and c = 11.019 Å (Simon et al., Zeitschrift für anorganische und allgemeine Chemie 339, 155, 1965; COD 1542039). The relaxed volume is 4.3% larger. In the measured cell, the relaxed fractional coordinates put every atom within 0.12 Å of its measured place.", "Measured: density 3.78 g/cm³.", "Measured: volume 22.77 Å³/atom (diffraction)."], "structure": {"cell": {"a": 13.593, "b": 12.581, "c": 11.112}, "sites": [["Nb", "8f", 0, 0.1346, 0.0962], ["Nb", "16g", 0.1087, 0.0619, 0.8881], ["Cl", "8d", 0.2519, 0, 0], ["Cl", "8e", 0.25, 0.3578, 0.25], ["Cl", "8f", 0, 0.1479, 0.7338], ["Cl", "16g", 0.1239, 0.0919, 0.2469], ["Cl", "16g", 0.1246, 0.2362, 0.9877]], "relaxed_in": "r²SCAN", "before_relaxation": {"source": "a measured one from the Crystallography Open Database", "space_group": "Cmce", "cell": {"a": 13.494, "b": 12.252, "c": 11.019}, "sites": [["Nb", "8f", 0, 0.138, 0.0972], ["Nb", "16g", 0.1098, 0.0639, 0.8865], ["Cl", "8d", 0.25, 0, 0], ["Cl", "8e", 0.25, 0.362, 0.25], ["Cl", "8f", 0, 0.149, 0.734], ["Cl", "16g", 0.124, 0.1, 0.241], ["Cl", "16g", 0.124, 0.239, 0.987]]}}, "notes_on_the_results": {"notes": ["Through its 5 Cl, each Nb shares corners with 6 Nb (Nb–Cl–Nb 72 to 135°).", "The strongest bonds, judged by their lengths, form a three-dimensional network, which would be layers without the Nb–Cl bonds of 3.13 Å or more.", "The relaxed crystal is itself among the listed phases, one from the Materials Project, and the Materials Project or the COD lists a sample in its space group.", "No lower state came from starting with parallel or opposed spins.", "The band gap is indirect, from Γ to a point near k = (0.17, 0.3, 0). At their nearest, the two edges' k-points lie 0.17 Å⁻¹ apart. The least direct gap lies at Γ. Here k is in the reciprocal axes of the conventional cell.", "At its size, the gap in r²SCAN is typically 20 to 40% too narrow, by our tests, and can be under half the real one."]}, "run_times": {"relaxation_and_ground_state": ["The learned potential PET-MAD, first guess at the structure, which DFT may not use (40 atoms): 11 s on 4 vCPUs (Intel Xeon).", "r²SCAN single point, 2 runs (40 atoms, spin-polarised): 16 s (16 k-points) and 17 s (8 k-points, light settings) on 16 vCPUs (AMD EPYC).", "r²SCAN single point (40 atoms, 8 k-points, light settings): 14 s on 4 vCPUs (AMD EPYC).", "r²SCAN relaxation, 3 runs (40 atoms): from 17 s to 20 s (both of those: 16 k-points, 5 steps) on 16 vCPUs (AMD EPYC), summing to 54 s.", "r²SCAN single point with band energies, 3 runs (40 atoms, 16 k-points): from 13 s (bands at 8 k-points) to 27 s (bands at 37 k-points) on 16 vCPUs (AMD EPYC), summing to 55 s.", "Together these used 40 vCPU-minutes."]}}